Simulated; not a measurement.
{"formula": "Ir0.492Pt0.508", "space_group": "Fm-3m", "property": "random alloy", "of": {"alloy": "Ir1-xPtx", "x": 0.508}, "method": {"name": "r²SCAN on a special quasirandom cell of 63 atoms, at 0 K and without the entropy of mixing", "program": "The DFT code, and icet 4.0 for the arrangement", "known_error": "In our tests on six alloys of two metals, the mixing energy missed the measured or fitted one by 17 meV per atom on average, and by 48 in Cu–Au."}, "notes": ["Neither end member was found to have moments, and the cell was calculated without spin.", "The distances are means over each shared site's 12 nearest atoms.", "The formation energy is relative to fcc Pt and fcc Ir.", "Our list of phases has no other structure of this formula, so none was compared."], "values": {"mixing_energy_meV_per_atom": 66.0, "interaction_parameter_eV_per_shared_site": 0.264, "formation_energy_eV_per_atom": 0.066, "density_g_per_cm3": 21.81, "volume_Å3_per_atom": 14.75, "volume_above_vegards_law_percent": 0.0, "mean_nearest_neighbour_distances_Å": {"Ir–Ir": 2.73, "Ir–Pt": 2.76, "Pt–Pt": 2.77}}, "structure": {"cell": {"a": 3.893}, "sites": [[{"Ir": 0.492, "Pt": 0.508}, "4a", 0, 0, 0]], "relaxed_in": "r²SCAN", "starting_structure": "one between the relaxed Ir and Pt, both begun in the structure of Ir, which is a measured one from the Crystallography Open Database"}, "ground_state": {"method": "r²SCAN", "program": "dft", "energy_above_hull_meV_per_atom": 66}, "notes_on_the_results": {"notes": ["The mixing energy takes the end members on the cell's own k-points, and would be 65.4 meV per atom with them on their usual meshes. In our tests on small cells of metals, the k-points left errors of up to 4 meV per atom in the mixing energy.", "The structure is the supercell's average, in Ir's symmetry, and the atoms lie up to 0.08 Å from its sites. A learned potential took the relaxation's first steps, and DFT finished it."]}, "run_times": {"this_property": ["r²SCAN single point, 14 runs: from 1 s (1 atom, 16×16×16 k-mesh, light settings) to 37 s (1 atom, 7,560 k-points) on 4 vCPUs, summing to 1.8 min.", "r²SCAN single point (63 atoms, 120 k-points): 49 min on 16 vCPUs (AMD EPYC).", "r²SCAN relaxation, 6 runs (1 atom): from 1 s (13×13×13 k-mesh, 2 steps) to 7 s (24×24×24 k-mesh, 4 steps) on 4 vCPUs (AMD EPYC), summing to 27 s.", "r²SCAN relaxation (63 atoms, 48 k-points, 7 steps): 69 min on 16 vCPUs (AMD EPYC).", "r²SCAN single point with band energies, 2 runs (1 atom, 14×14×14 k-mesh): 2 s (bands at 413 k-points) and 2 s (bands at 376 k-points) on 4 vCPUs.", "r²SCAN single point with density of states (1 atom, 21×21×21 k-mesh): 2 s on 4 vCPUs (AMD EPYC).", "r²SCAN+SOC single point with density of states (1 atom, 21×21×21 k-mesh): 8 s on 4 vCPUs (AMD EPYC).", "The learned potential PET-MAD, first guess at the structure, which DFT may not use (1 atom): 10 s on 4 vCPUs (AMD EPYC).", "The learned potential PET-MAD, relaxations of the shaken end members, with the choice of their supercell (63 atoms): 66 s on 4 vCPUs (AMD EPYC).", "icet and the learned potential PET-MAD, search for a special quasirandom structure, and its relaxation to start DFT from (63 atoms): 31 s on 4 vCPUs (AMD EPYC).", "Together these used 32 vCPU-hours.", "Of these, the runs added for a random alloy's supercell used 32 vCPU-hours.", "Its runs, timed or not, include those on its pure end members."]}}